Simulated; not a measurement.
{"formula": "Li2SrMnCl6", "space_group": "R3", "property": "orbital make-up of the electronic states", "method": {"name": "r²SCAN+U (U = 1.7 eV on Mn), with Löwdin's projections of the states", "program": "our DFT code", "known_error": "In our tests on eleven compounds of Cr to Ni, VASP's U, which acts on other orbitals than our DFT code's, gave the d states 1 to 9 points more of the valence edge, in one made the lowest empty state another band's, and moved the d states' centre up by up to 0.4 eV and the anion's p down by up to 0.6 in the five where those were compared, while another choice of orbitals often changes a share by 10 to 60% of itself."}, "notes": ["Our DFT code projects the states on free atoms' orbitals, made orthogonal by Löwdin's method, and our own script averages over energy, so counts and shares are approximate.", "A shell's centre is the mean energy of the middle 80% of its filled states, over all its element's atoms, and its marks are the means around their 10% and 90% points. Its count includes its share of the bonds, so a formally empty shell has one too.", "Energies are from the valence-band top, and states are counted down to −12 eV, or −17 for Cl 3p. A shell may have gaps between its marks, so its centre is a mean and needn't be a level. Weight in a distant band can pull a mark far out, and the centre too.", "The U lowers the filled states of the shell that it acts on and raises the empty ones, so these figures depend on its size.", "The shares of the highest filled and the lowest empty state are means over any states that are degenerate with them. Those within 0.3 eV can differ, since a flatter band nearby can outweigh that state.", "The rest of the states lies in shells that aren't named, such as most elements' outer s, or in no orbital, as between the atoms. Most metals' empty p shells aren't projected on, so their neighbours' counts and shares take in part of that weight.", "The empty d shell of Sr is projected on for the shares, and not for the counts.", "The d shell of Sr is wide enough to take in part of the neighbours' states, so its weight in the filled states can be too high.", "The remaining notes are on the crystal's structure and ground state.", "In our tests on five chlorides and bromides, the gap in r²SCAN with a U was up to 1.5 eV too narrow.", "r²SCAN+U can choose the wrong magnetic order, or give one to a crystal that really has none."], "caution": "The crystal's structure or ground state is in some doubt; see the notes after the results.", "values": {"filled_shells": {"Mn 3d": {"electrons_per_atom": 5.2, "centre_eV": -2.52, "lower_mark_eV": -3.6, "upper_mark_eV": -0.4}, "Cl 3p": {"electrons_per_atom": 5.7, "centre_eV": -1.87, "lower_mark_eV": -3.3, "upper_mark_eV": -0.8}}, "shares_within_0.3_eV_of_the_valence_band_top_percent": {"Cl 3p": 64, "Mn 3d": 33, "Sr 4d": 1, "the rest": 2}, "shares_within_0.3_eV_of_the_conduction_band_bottom_percent": {"Mn 3d": 91, "Cl 3p": 2, "Sr 4d": 2, "the rest": 5}, "shares_of_the_highest_filled_state_percent": {"Cl 3p": 67, "Mn 3d": 31, "Sr 4d": 1, "the rest": 1}, "shares_of_the_lowest_empty_state_percent": {"Mn 3d": 88, "Sr 4d": 4, "Cl 3p": 1, "the rest": 7}, "other_spins_edge_below_the_valence_band_top_eV": 0.73, "other_spins_edge_above_the_conduction_band_bottom_eV": 0.23, "top_and_bottom_have_opposite_spins": true}, "structure": {"cell": {"a": 6.629, "c": 18.12}, "sites": [["Li", "3a", 0, 0, 0], ["Li", "3a", 0, 0, 0.4931], ["Sr", "3a", 0, 0, 0.2026], ["Mn", "3a", 0, 0, 0.6931], ["Cl", "9b", 0.0037, 0.3393, 0.7606], ["Cl", "9b", 0.0161, 0.6184, 0.2673]], "relaxed_in": "r²SCAN+U (U = 1.7 eV on Mn)", "starting_structure": "a calculated one from the Alexandria database"}, "ground_state": {"method": "r²SCAN+U", "program": "our DFT code", "energy_above_hull_meV_per_atom": 45, "magnetic_order": "ferromagnetic", "kind_of_order_is_decided_in_this_method": false}, "notes_on_the_results": {"notes": ["The remaining notes are on the crystal's structure and ground state.", "The magnetic order is undecided, since the lowest states are too close to rank with confidence.", "The gap depends on the order: in r²SCAN+U and on the same k-points, another state, with opposed spins and no net moment, has a gap that is 0.06 eV wider."]}, "run_times": {"this_property": ["Our DFT code, r²SCAN+U single point with density of states, 2 runs (10 atoms, 5×5×5 k-mesh, 10×10×10 k-mesh for the density of states, spin-polarised): 71 to 73 s each on 16 vCPUs (Intel Xeon).", "Of these, the runs added for the analysis of the shells (methods run: r²SCAN+U) used 19 vCPU-minutes.", "Of these, the runs added for the analysis of the band edges (methods run: r²SCAN+U) used 19 vCPU-minutes.", "A calculation may also rest on runs that weren't added for it."]}}